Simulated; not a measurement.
{"formula": "GdZn3", "space_group": "Cmcm", "property": "relaxed structure and formation energy", "method": {"name": "r²SCAN", "program": "dft", "known_error": "On alloys and other crystals with few anions or none in our tests, it missed measured formation enthalpies by 0.05 eV per atom and volumes by 1.5% on average. Its competing phases and elements may have used one too. Put on one zero, their energies agreed within 0.13 meV per atom in nine of ten, but about one magnetic run in fifty ended in another state."}, "notes": ["The hull is built from a list of measured and predicted phases of these elements, in the same method. Most of those were relaxed by a learned potential and then loosely by DFT, which in a few left the potential's cell as it was.", "The states at the Fermi level are averaged over about 0.1 eV.", "A label such as Zn1 counts that element's sites, in the structure's order.", "The formation energy is relative to ferromagnetic hcp Gd and hcp Zn.", "r²SCAN can choose the wrong magnetic order in a metal."], "caution": "Some of these results are doubtful; see the notes after them.", "values": {"formation_energy_eV_per_atom": -0.371, "energy_above_hull_meV_per_atom": 0, "cohesive_energy_eV_per_atom": 2.48, "band_gap_eV": 0.0, "states_at_fermi_level_per_eV_per_atom": 0.51, "unenhanced_sommerfeld_coefficient_mJ_per_K2_per_mol_of_atoms": 1.21, "density_g_per_cm3": 8.01, "volume_Å3_per_atom": 18.31, "magnetic_order": "ferromagnetic", "kind_of_order_is_decided_in_this_method": true, "net_moment_μB_per_formula_unit": 7.54, "dimensions_of_bonding": 3, "is_polar": false, "nearest_neighbours_Å": {"Zn–Zn": 2.5, "Gd–Zn": 3.01}, "neighbours": {"Gd": "15 Zn at 3.01 to 3.47 Å and 2 Gd at 3.77 Å", "Zn1": "6 Zn (4 at 2.67 and 2 at 2.68 Å) and 5 Gd (3 at 3.01 and 2 at 3.47 Å)", "Zn2": "5 Zn at 2.50 to 2.68 Å and 5 Gd (2 at 3.01, 1 at 3.15 and 2 at 3.34 Å)"}, "lowest_mixture_of_other_formulas": [{"formula": "Gd3Zn11", "space_group": "Immm", "share_of_atoms": 0.7, "formation_energy_eV_per_atom": -0.355}, {"formula": "GdZn2", "space_group": "Imma", "share_of_atoms": 0.3, "formation_energy_eV_per_atom": -0.405, "structure_is_from": "the Materials Project"}], "energy_above_that_mixture_meV_per_atom": -1}, "structure": {"cell": {"a": 4.41, "b": 10.125, "c": 6.56}, "sites": [["Gd", "4c", 0, 0.092, 0.25], ["Zn", "4c", 0, 0.7951, 0.25], ["Zn", "8f", 0, 0.3777, 0.0598]], "relaxed_in": "r²SCAN", "before_relaxation": {"source": "a calculated one from the Open Quantum Materials Database", "space_group": "Pnma", "cell": {"a": 6.709, "b": 4.42, "c": 10.07}, "sites": [["Gd", "4c", 0.2192, 0.25, 0.1608], ["Zn", "4c", 0.0844, 0.25, 0.8523], ["Zn", "4c", 0.2826, 0.25, 0.4566], ["Zn", "4c", 0.4645, 0.25, 0.8953]]}}, "notes_on_the_results": {"notes": ["DFT reaches this structure both by itself and after a learned potential has taken the relaxation's first steps. No distortion of lower symmetry was looked for, except any that an order of spins or orbitals brings, so the crystal may be unstable against one.", "The crystal's relaxation began in space group Pnma with 16 atoms in the primitive cell, and ended within 0.03 Å of the higher symmetry of space group Cmcm.", "Learned potentials relaxed some other structures of this formula and put them higher, and DFT didn't calculate them, so one may still be lower. The nearest is in space group P6_3/mmc, and is estimated to lie about 50 meV per atom higher.", "The relaxed crystal is itself among the listed phases, one built by analogy with a form of CeZn₃."]}, "run_times": {"relaxation_and_ground_state": ["r²SCAN single point, 2 runs (16 atoms, 36 k-points, spin-polarised): 29 to 30 s each on 4 vCPUs (AMD EPYC).", "r²SCAN single point, 15 runs (spin-polarised): from 16 s (16 atoms, 192 k-points, light settings) to 62 s (16 atoms, 320 k-points) on 16 vCPUs (AMD EPYC), summing to 6.5 min.", "r²SCAN relaxation, 5 runs (16 atoms, spin-polarised): from 32 s (126 k-points, 7 steps) to 71 s (126 k-points, 6 steps) on 16 vCPUs (AMD EPYC), summing to 3.8 min.", "r²SCAN single point with band energies (8 atoms, 600 k-points, bands at 262 k-points, spin-polarised): 34 s on 16 vCPUs (AMD EPYC).", "Together these used 3.0 vCPU-hours."]}}